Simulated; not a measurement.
{"formula": "Ba4SrSn5O15", "space_group": "P4/mmm", "property": "elastic stiffness", "method": {"name": "r²SCAN, from the stresses under strains of about 1% with the atoms relaxed, at 0 K", "program": "dft", "known_error": "In our tests of r²SCAN on semiconductors and insulators without moments, the bulk modulus was typically 6% from the measured one (167 crystals), and the shear modulus 4%, mostly too high (57)."}, "notes": ["The constants are the independent ones, in Voigt's notation, with x along a and y in the plane of a and b.", "The first three moduli are a polycrystal's, as Hill's means of Reuss's and Voigt's bounds, and they give the sound speeds and the Debye temperature. The hydrostatic bulk modulus is a single crystal's, in the limit of zero pressure. The minimum conductivity is Cahill's estimate of what vibrations alone would carry in the same solid fully disordered, at high temperature, and isn't the crystal's.", "An elastically stable crystal can still have unstable vibrations.", "The values leave out spin–orbit coupling.", "The remaining notes are on the crystal's structure and ground state.", "The gap of an oxide of Zn, Cd, In or tetravalent Sn in r²SCAN is often half the real one."], "values": {"bulk_modulus_GPa": 160, "shear_modulus_GPa": 102, "young_modulus_GPa": 253, "poisson_ratio": 0.24, "elastically_stable": true, "elastic_constants_GPa": {"C11": 298, "C12": 92.0, "C13": 90.8, "C33": 298, "C44": 101, "C66": 102}, "density_g_per_cm3": 7.0, "hydrostatic_bulk_modulus_GPa": 160, "bulk_modulus_bounds_GPa": [160, 160], "shear_modulus_bounds_GPa": [102, 102], "universal_anisotropy_index": 0.0, "bulk_over_shear_modulus": 1.57, "young_moduli_along_x_y_z_GPa": [255, 255, 255], "linear_compressibilities_along_x_y_z_per_TPa": [2.08, 2.08, 2.09], "longitudinal_sound_speed_km_per_s": 6.51, "transverse_sound_speed_km_per_s": 3.82, "mean_sound_speed_km_per_s": 4.24, "debye_temperature_K": 524, "minimum_lattice_thermal_conductivity_W_per_m_K": 1.4}, "structure": {"cell": {"a": 4.117, "c": 20.585}, "sites": [["Ba", "2g", 0, 0, 0.1979], ["Ba", "2g", 0, 0, 0.3994], ["Sr", "1a", 0, 0, 0], ["Sn", "1d", 0.5, 0.5, 0.5], ["Sn", "2h", 0.5, 0.5, 0.098], ["Sn", "2h", 0.5, 0.5, 0.2989], ["O", "1c", 0.5, 0.5, 0], ["O", "2e", 0, 0.5, 0.5], ["O", "2h", 0.5, 0.5, 0.1985], ["O", "2h", 0.5, 0.5, 0.3995], ["O", "4i", 0, 0.5, 0.0963], ["O", "4i", 0, 0.5, 0.2988]], "relaxed_in": "r²SCAN", "starting_structure": "a calculated one from the Materials Project"}, "ground_state": {"method": "r²SCAN", "program": "dft", "energy_above_hull_meV_per_atom": 7, "magnetic_order": "none"}, "run_times": {"this_property": ["r²SCAN relaxation in a fixed cell for the elastic constants, 4 runs (25 atoms, 50 k-points): from 17 s to 20 s (both of those: 5 steps) on 16 vCPUs (AMD EPYC), summing to 72 s."]}}